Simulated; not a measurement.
{"title": "On HfF₄(100) with one added HfF₄ unit, one Hf atom takes 4 CH₃ in exchange for the surface's halide", "sort": "ligand exchange", "process": "A model of a step in thermal atomic layer etching. Materials and reagents are varied systematically, so this pair needn't be a known or workable etch.", "surface": "HfF₄(100) with one added HfF₄ unit. The reacting atom is the added Hf. As prepared it has 6 F as neighbours, of which 2 F are terminal. But the starting surface here is a rebuilt form that a search found, 0.09 eV below the prepared one in r²SCAN+rVV10, in which the Hf atom has 6 F as neighbours.", "notation": "Each energy is that of its equation's right side less the left, so it's negative where energy is released. What isn't in square brackets is a gas.", "series": [{"series": "On fluorides and fluorinated surfaces, a metal atom takes 4 CH₃ in exchange for the surface's halide", "what_changes": "the surface", "here": "HfF₄(100) with one added HfF₄ unit"}, {"series": "On surfaces of HfF₄, a metal atom takes 4 CH₃ in exchange for the surface's halide", "what_changes": "the face or the site", "here": "HfF₄(100) with one added HfF₄ unit"}, {"series": "On HfF₄(100) with one added HfF₄ unit, one Hf atom takes 4 of an anionic ligand in exchange for the surface's halide", "what_changes": "the ligand", "here": "CH₃"}, {"series": "On HfF₄(100) with one added HfF₄ unit, one Hf atom takes one CH₃ after another", "what_changes": "their number", "here": 4}, {"series": "On fluorides and fluorinated surfaces, a metal atom takes as many CH₃ as its valence", "what_changes": "the surface", "here": "HfF₄(100) with one added HfF₄ unit"}], "method": {"slab": "The slab was cut from the crystal, at r²SCAN+rVV10's lattice, as a stoichiometric and nonpolar one whose ending the learned potential PET-MAD chose. Both its sides were relaxed in r²SCAN+rVV10 before its lowest atoms were held. One formula unit was then put on top, in the lowest place that the potential found, as a model of a rough surface. A search with that potential then led to a lower form of its top, which DFT confirmed and relaxed. For this record DFT relaxed all but the 54 held atoms of the slab's 165 (Hf₃₃F₁₃₂), in a periodic cell of 12.51 by 12.51 Å at 104° (1.52 nm²) that is 35 Å high.", "dft": "Plane-wave PAW DFT in our DFT code, with a cutoff of 570 eV (around which the plane waves fade out), the Γ point alone, Gaussian smearing of 0.02 eV and a dipole correction. Each gas is one molecule in a box, at the same cutoff. Structures were converged on r²SCAN+rVV10's own forces, to 0.03 eV/Å unless a doubt says otherwise, by our optimiser, in which a learned potential only chooses the next point. Each energy is then a single point with a search for lower electronic states, magnetic ones included. The values in HSE06-D3(BJ), rev-vdW-DF2, RPBE and ωB97M-V are such single points on r²SCAN+rVV10's structures, and not those methods' own minima or saddles. RPBE has no dispersion term, so can put a state that dispersion binds, as it does a large adsorbed molecule, far too high.", "search": "Each changed surface was searched with the potential PET-MAD-S 1.6, learned from r²SCAN without spin, with D3(BJ) added, in 432 to 480 relaxations from random starts, short hot dynamics, ligands placed anew and hops of anions. Only forms in which every ligand is whole and bonded to the reacting atom, and no other metal atom has moved by over 1.6 Å, were counted. Those counts include a deeper search, from new starts and with more moves of anions, for the surface with 3 CH₃ on its Hf atom and 3 F fewer and the surface without its Hf atom and 4 F. The vacancy was also searched without the limit on moves, which gained 0.1 eV at most. More starts were then made from these states' forms and their relatives' (with other ligands, or more or fewer, on this slab or a like one), and most were first relaxed and ranked with a second learned potential. Such a start led DFT to the given form of [the starting surface]. This record's counts and times leave out that ranking, and the starts that weren't kept. Molecules' shapes and spins were searched with the learned potential OrbMol-v2. DFT relaxed the lowest one or few of each, and its own lowest is given. A lower form may exist.", "crystal": "The bulk crystal is HfF₄ in the space group C2/c, relaxed in r²SCAN+rVV10, with a 3×3×4 mesh of k-points."}, "known_errors": ["This sort missed our check against the temperatures at which chlorosilanes and TiCl₄ begin to etch fluoride powders, which tests only an order. Over 17 cases, the energy of an atom's whole removal from one flat face in r²SCAN+rVV10 put 28 of 38 like pairs (74%) in the measured order, where the mark was 75% and chance gives 50%. Those cases rest on seven slabs, and no other ligand or sort of surface was tested.", "A search with twice the effort and another seed led DFT to a form of one of the changed surfaces over 0.1 eV lower in 11 of 46 repeated cases (by up to 1.33 eV). Those repeats were made without any deeper search. On halides, slabs with 1.5 to 2.1 times the atoms changed 12 cases' energies by 0.076 eV on average (2.1% of their mean size), and by at most 0.22. VASP, on the same structures and where it found the same total moments, changed 26 cases' energies by 0.035 eV on average (1.3% of their mean size), and by at most 0.18. A finer k-mesh changed 24 cases' energies by 0.007 eV on average (0.2% of their mean size), and by at most 0.08.", "With two or more ligands on the atom, one search alone can miss a far lower form. ", "Molecules and crystals passed our check of the changes between like cases, against measured or tabulated enthalpies, which include the vibrations that these energies lack. r²SCAN+rVV10's mean errors, with their shares of the enthalpies' mean size, were 0.17 eV (5%) for 19 sublimations of halides, 0.10 eV (9%) for 13 gaseous dimers and adducts, 0.31 eV (33%) for 9 gas reactions that each exchange two to four F for Cl (half of it from InF₃ alone) and 0.33 eV (35%) for 4 reactions that form gaseous acetylacetonates. In the first two groups its values mostly lie above the enthalpies. On r²SCAN+rVV10's structures the four shares were 4, 8, 50 and 52% in HSE06-D3(BJ); 11, 10, 39 and 46% in rev-vdW-DF2; 43, 42, 41 and 53% in RPBE; 4, 5, 35 and 24% in ωB97M-V.", "Energies are electronic ones, extrapolated to no smearing, with no zero-point, thermal or entropy terms and no spin–orbit coupling. They hold for this slab and coverage, and the slab's size wasn't varied for this case.", "These are differences between minima. No barrier was calculated, nor any decomposition of the ligands, and each gas is the one written molecule, though some would condense or form larger ones."], "values": [{"quantity": "energy for the atom to leave as its plain halide", "definition": "[the starting surface] → [the surface without its Hf atom and 4 F] + HfF₄", "eV": {"r²SCAN+rVV10": 2.21, "HSE06-D3(BJ)": 1.61, "rev-vdW-DF2": 1.27, "RPBE": -0.78, "ωB97M-V": 2.27}, "agreement": "The 4 methods with dispersion agree on the sign, and span 1.00 eV, or 45% of r²SCAN+rVV10's value. RPBE, without dispersion, has the opposite sign to r²SCAN+rVV10."}, {"quantity": "energy of the whole removal from this site", "definition": "[the starting surface] + 4 CH₄ → [the surface without its Hf atom and 4 F] + Hf(CH₃)₄ + 4 HF", "eV": {"r²SCAN+rVV10": 12.07, "HSE06-D3(BJ)": 10.95, "rev-vdW-DF2": 10.89, "RPBE": 8.77, "ωB97M-V": 11.85}, "agreement": "The 4 methods with dispersion agree on the sign, and span 1.18 eV, or 10% of r²SCAN+rVV10's value. RPBE, without dispersion, has the same sign as r²SCAN+rVV10."}, {"quantity": "energy of the whole removal from the bulk crystal", "definition": "[one Hf atom's share of the bulk crystal] + 4 CH₄ → Hf(CH₃)₄ + 4 HF", "eV": {"r²SCAN+rVV10": 12.58, "HSE06-D3(BJ)": 11.73, "rev-vdW-DF2": 11.59, "RPBE": 10.04, "ωB97M-V": 12.35}, "agreement": "The 4 methods with dispersion agree on the sign, and span 0.99 eV, or 8% of r²SCAN+rVV10's value. RPBE, without dispersion, has the same sign as r²SCAN+rVV10."}, {"quantity": "energy of the whole removal from this site by that reagent", "definition": "[the starting surface] + 4 Al(CH₃)₃ → [the surface without its Hf atom and 4 F] + Hf(CH₃)₄ + 4 AlF(CH₃)₂", "eV": {"r²SCAN+rVV10": 3.39, "HSE06-D3(BJ)": 2.8, "rev-vdW-DF2": 2.47, "RPBE": 0.53, "ωB97M-V": 3.39}, "agreement": "The 4 methods with dispersion agree on the sign, and span 0.92 eV, or 27% of r²SCAN+rVV10's value. RPBE, without dispersion, has the same sign as r²SCAN+rVV10."}], "notes": ["DFT gave no minimum for the Hf atom with 4 CH₃ on it. As it relaxed the proposed forms, a ligand was no longer bonded to the reacting atom. So the values that need it aren't given.", "HSE06-D3(BJ), rev-vdW-DF2 and above all RPBE put the prepared surface below the rebuilt one, which shifts their values wherever only one side is rebuilt.", "In the search for the surface with 3 CH₃ on its Hf atom and 3 F fewer, the learned potential met a form 2.84 eV below its own lowest, in which a ligand broke up or bonded to another atom than a metal's, and which DFT didn't calculate. That potential is unreliable where electrons pass to such a metal: it put a hydride on ZrF₄ 2.2 eV lower with its H moved to an F, which in r²SCAN+rVV10 is 2.7 eV higher.", "With 3 CH₃, a form with a ligand on a neighbouring atom may lie lower."], "states": {"about": "All of these are r²SCAN+rVV10's, unless a key names another method. An atom's number is its place in the cell, and a bonded neighbour is any atom within about 1.3 times the sum of the covalent radii. A slab's gap and edges are those of the whole thin slab at its k-points, surface states and underside included, so they aren't the material's own. Where a molecule has no bound empty level, its LUMO is a state of its box. The dipole is the whole cell's, and is positive where its positive end is on top. Numbers differ from state to state. Positions are those of the reacting atom, its ligands and their bonded neighbours, or of the atoms around a vacancy, with the vacuum along +z.", "each": [{"state": "the starting surface", "formula": "Hf₃₃F₁₃₂", "other_starts_relaxed_by_dft_lie_higher_by_eV": [0.09], "bonded_neighbours_Å": {"Hf161": "F165 1.88, F150 1.98, F163 2.03, F162 2.05, F144 2.06, F164 2.07"}, "bonds_that_tie_it_to_the_surface_Å": {"Hf161": [1.98, 2.03, 2.05, 2.06, 2.07]}, "bader_charges_e": {"Hf161": 2.91}, "gap_eV": {"r²SCAN+rVV10": 5.83, "HSE06-D3(BJ)": 7.43}, "band_edges_from_the_vacuum_eV": {"r²SCAN+rVV10": {"highest_filled": -10.15, "lowest_empty": -4.32}, "HSE06-D3(BJ)": {"highest_filled": -11.32, "lowest_empty": -3.89}}, "dipole_e_Å": 0.37, "positions_Å": "F144 2.66 -0.51 17.29; F150 2.11 -2.61 18.68; Hf161 2.89 -0.89 19.29; F162 3.44 1.08 19.09; F163 0.98 -0.21 19.30; F164 4.79 -1.47 18.71; F165 3.14 -1.11 21.14"}, {"state": "the surface with 3 CH₃ on its Hf atom and 3 F fewer", "formula": "Hf₃₃C₃H₉F₁₂₉", "other_starts_relaxed_by_dft_lie_higher_by_eV": [0.0, 0.0, 0.02], "bonded_neighbours_Å": {"Hf159": "C171 2.16, C167 2.17, C163 2.18, F143 2.18, F161 2.20"}, "bonds_that_tie_it_to_the_surface_Å": {"Hf159": [2.18, 2.2]}, "ligands'_bonds_to_metal_atoms_Å": ["CH₃: C163–Hf159 2.18", "CH₃: C167–Hf159 2.17", "CH₃: C171–Hf159 2.16"], "rise_from_its_starting_place_Å": 1.3, "bader_charges_e": {"Hf159": 2.39, "C163": -0.54, "C167": -0.54, "C171": -0.56, "sum over the ligands": -1.53}, "gap_eV": {"r²SCAN+rVV10": 2.24, "HSE06-D3(BJ)": 3.27}, "dipole_e_Å": 0.22}, {"state": "CH₄", "formula": "CH₄", "bonded_neighbours_Å": {"H1": "C2 1.09"}, "bader_charges_e": {"H1": -0.01, "C2": 0.02}}, {"state": "HF", "formula": "HF", "bonded_neighbours_Å": {"H1": "F2 0.92"}, "bader_charges_e": {"H1": 0.72, "F2": -0.72}}, {"state": "the surface without its Hf atom and 4 F", "formula": "Hf₃₂F₁₂₈", "other_starts_relaxed_by_dft_lie_higher_by_eV": [0.29], "bonded_neighbours_Å": {"F144": "Hf24 1.88", "F149": "Hf32 1.87", "F160": "Hf29 1.87", "Hf24": "F144 1.88, F145 1.91, F123 2.11, F118 2.12, F132 2.16, F117 2.19, F133 2.23", "Hf25": "F143 1.87, F133 2.01, F119 2.02, F110 2.02, F124 2.04, F116 2.11", "Hf32": "F149 1.87, F111 2.06, F138 2.06, F135 2.07, F115 2.09, F140 2.13, F137 2.18", "Hf27": "8 F at 2.06 to 2.13"}, "gap_eV": {"r²SCAN+rVV10": 6.04, "HSE06-D3(BJ)": 7.61}, "dipole_e_Å": 0.0, "positions_Å": "Hf24 2.93 2.69 17.87; Hf25 -0.49 0.46 17.83; Hf27 2.47 -0.37 15.09; Hf32 2.19 -4.04 16.97; F144 3.65 1.93 19.43; F149 2.15 -3.84 18.83; F160 5.85 -2.02 18.85"}, {"state": "Hf(CH₃)₄", "formula": "HfC₄H₁₂", "bonded_neighbours_Å": {"Hf1": "C10 2.19, C6 2.19, C14 2.19, C2 2.19"}, "bader_charges_e": {"Hf1": 2.28, "C2": -0.54, "C6": -0.54, "C10": -0.54, "C14": -0.54}, "homo_lumo_gap_eV": {"r²SCAN+rVV10": 5.08, "HSE06-D3(BJ)": 6.06}, "positions_Å": "Hf1 8.28 8.61 8.86; C2 7.05 6.81 9.03; H3 7.47 6.09 9.75; H4 6.03 7.04 9.38; H5 6.95 6.29 8.08; C6 7.37 9.99 7.41; H7 7.28 9.53 6.42; H8 6.37 10.30 7.72; H9 7.97 10.90 7.30; C10 8.41 9.60 10.82; H11 7.42 9.87 11.20; H12 8.87 8.95 11.57; H13 9.00 10.52 10.77; C14 10.29 8.07 8.19; H15 10.29 7.67 7.17; H16 10.97 8.93 8.20; H17 10.75 7.30 8.83"}, {"state": "HfF₄", "formula": "HfF₄", "bonded_neighbours_Å": {"Hf1": "F5 1.89, F2 1.89, F4 1.89, F3 1.89"}, "bader_charges_e": {"Hf1": 2.78, "F5": -0.69}}, {"state": "Al(CH₃)₃", "formula": "AlC₃H₉", "bonded_neighbours_Å": {"Al1": "C2 1.95, C10 1.95, C6 1.95"}, "bader_charges_e": {"Al1": 2.35, "C10": -0.75}}, {"state": "AlF(CH₃)₂", "formula": "AlC₂H₆F", "bonded_neighbours_Å": {"Al1": "F2 1.66, C3 1.94, C7 1.94"}, "bader_charges_e": {"Al1": 2.41, "F2": -0.89, "C7": -0.77}}]}, "run_times": ["r²SCAN+rVV10 relaxation in our DFT code, with the learned potential PET-MAD choosing the steps, 14 runs (160 to 177 atoms): 95 to 787 s each on 16 vCPUs (AMD EPYC, AMD EPYC 9755, Intel Xeon).", "r²SCAN+rVV10 single point in our DFT code, with a search for lower electronic states, 14 runs (160 to 177 atoms): 251 to 486 s each on 16 vCPUs (AMD EPYC, AMD EPYC 9755, Intel Xeon).", "search for low forms with the learned potential PET-MAD and D3(BJ), 11 runs (160 to 177 atoms): 2,105 to 6,345 s each on 16 vCPUs (AMD EPYC, Intel Xeon).", "search for low forms with the learned potential PET-MAD and D3(BJ) (165 atoms): 3,298 s on 32 vCPUs (AMD EPYC).", "rev-vdW-DF2 single point in our DFT code, with a search for lower electronic states, 4 runs (160 to 174 atoms): 113 to 232 s each on 16 vCPUs (AMD EPYC, AMD EPYC 9755, Intel Xeon).", "RPBE single point in our DFT code, with a search for lower electronic states, 4 runs (160 to 174 atoms): 76 to 244 s each on 16 vCPUs (AMD EPYC, AMD EPYC 9755).", "HSE06-D3(BJ) single point in our DFT code, with a search for lower electronic states (165 atoms): 26 s on one H100.", "ωB97M-V single point in our DFT code, with a search for lower electronic states (165 atoms): 86 s on one H100.", "HSE06-D3(BJ) single point in our DFT code, with a search for lower electronic states, 3 runs (160 to 174 atoms): 26 to 29 s each on one H200.", "ωB97M-V single point in our DFT code, with a search for lower electronic states, 3 runs (160 to 174 atoms): 71 to 88 s each on one H200.", "search for a molecule's low forms with the learned potential OrbMol-v2, 6 runs (2 to 17 atoms): 12 to 46 s each on 8 vCPUs (AMD EPYC, Intel Xeon).", "r²SCAN+rVV10 relaxation of a molecule in our DFT code, with the learned potential OrbMol-v2 choosing the steps, 6 runs (2 to 17 atoms): 12 to 28 s each on 16 vCPUs (AMD EPYC).", "r²SCAN+rVV10 single point of a molecule in our DFT code, with a search for lower electronic states, 6 runs (2 to 17 atoms): 32 to 92 s each on 8 vCPUs (AMD EPYC).", "rev-vdW-DF2 single point of a molecule in our DFT code, with a search for lower electronic states, 6 runs (2 to 17 atoms): 18 to 53 s each on 8 vCPUs (AMD EPYC).", "RPBE single point of a molecule in our DFT code, with a search for lower electronic states, 6 runs (2 to 17 atoms): 9 to 34 s each on 8 vCPUs (AMD EPYC).", "HSE06-D3(BJ) single point of a molecule in our DFT code, with a search for lower electronic states, 4 runs (2 to 13 atoms): 19 to 41 s each on 8 vCPUs (AMD EPYC).", "ωB97M-V single point of a molecule in our DFT code, with a search for lower electronic states, 2 runs (2 to 5 atoms): 66 to 72 s each on 8 vCPUs (AMD EPYC).", "HSE06-D3(BJ) single point of a molecule in our DFT code, with a search for lower electronic states (17 atoms): 12 s on one H100.", "ωB97M-V single point of a molecule in our DFT code, with a search for lower electronic states, 3 runs (10 to 17 atoms): 19 to 21 s each on one H200.", "HSE06-D3(BJ) single point of a molecule in our DFT code, with a search for lower electronic states (5 atoms): 11 s on one H200.", "ωB97M-V single point of a molecule in our DFT code, with a search for lower electronic states (5 atoms): 17 s on one H100.", "a run of our DFT code that needed more memory, 2 runs (10 to 13 atoms): 31 to 49 s each on 8 vCPUs (AMD EPYC).", "r²SCAN+rVV10 single point of the bulk crystal in our DFT code, with a search for lower electronic states (30 atoms): 32 s on 16 vCPUs (AMD EPYC).", "rev-vdW-DF2 single point of the bulk crystal in our DFT code, with a search for lower electronic states (30 atoms): 13 s on 16 vCPUs (AMD EPYC).", "RPBE single point of the bulk crystal in our DFT code, with a search for lower electronic states (30 atoms): 12 s on 16 vCPUs (AMD EPYC).", "HSE06-D3(BJ) single point of the bulk crystal in our DFT code, with a search for lower electronic states (30 atoms): 26 s on one H200.", "ωB97M-V single point of the bulk crystal in our DFT code, with a search for lower electronic states (30 atoms): 43 s on one H200."]}